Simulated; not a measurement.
{"subject": "A step of wet etching: the Si–N bond of Si(NH₂)₃–NHBH₂, attacked in water by H₃O⁺ (hydrolysis), with 3 further water molecules", "context": "The cluster is a free molecule that stands for one site of SiBN, with no lattice to hold it. The etchant is met in acid baths. Clusters and etchants are crossed systematically, so this needn't be a workable etch, and one step's rate isn't a film's etch rate.", "cluster_smiles": "B[NH:2][Si:1](N)(N)N", "etchant_smiles": "[OH3+:3]", "numbered_atoms": "1 is the centre, 2 leaves it, and 3 or an atom like it attacks. Protons on N, O, S and halogens are free to move, so the names are of the starting forms.", "total_charge": 1, "method": {"search": "A learned potential (OrbMol-v2), with a correction for the solvent that we fitted to DFT, searched at random for the complexes, intermediates and saddles, with protons passing directly or by way of the other molecules. It kept only paths on which the named etchant breaks the named bond, though a water may bind the centre too, and which leave the cluster's other bonds whole. So an attack by another of the molecules, on another bond or on a capping group may be faster. Most of that search ran on a quicker network that we taught to copy the potential, which then refined the lowest. All structures are closed shells, so no path by way of radicals, or of the solid's own electrons and holes, was searched.", "structures_and_vibrations": "B3LYP-D4 in PySCF, in a C-PCM continuum of water with SMD's radii (but at least 2 Å for metals), then converged the lowest candidates, followed each saddle downhill to both its ends by relaxations in short steps, and gave the vibrations, by differences of its forces. Its basis is def2-SVP on H to F, and def2-TZVP on heavier atoms without the main groups' f functions, with diffuse functions on N, chalcogens and halogens. Every structure, vibration and energy here is from DFT or beyond. ", "energies": "Final energies are single points by PySCF, in the def2-TZVPD basis with density fitting, in SMD's continuum of water at 25 °C, with SMD18's radii for Br and I and at least 2 Å for each metal. Elements past Kr have def2's scalar-relativistic core potentials, and there is no other relativity, no spin–orbit coupling and no counterpoise correction. The second continuum is C-PCM, with 1.2 times the van der Waals radii (1.32 Å for H, and at least 2.4 Å for metals) and no surface tensions. The values in a vacuum are on the same structures. There most ions with two or more negative charges don't bind their last electrons, which only the basis holds in. CCSD(T) is a composite estimate of its basis limit in a vacuum, with ωB97M-V's solvation energy added: Hartree–Fock in quadruple zeta, MP2's correlation extrapolated from triple and quadruple zeta (both by PySCF), and Psi4's DLPNO-CCSD(T) less its local MP2 in triple zeta, with its normal cut-offs, but for a tight one on pairs and looser ones on triples. The bases are jun-cc-pV(n+d)Z for H, B to F and Al to Cl, cc-pwCVnZ for the d block, and aug-cc-pwCVnZ less its highest diffuse shell for the heavier p block, with core potentials from Cu on. The d block's outer cores and the heavier p block's d shells are correlated, and other cores are frozen. On 14 small reactions of ours, the local approximation was 0.014 eV (0.6% of their mean size) from canonical CCSD(T) on average, and at most 0.04 eV (3%), and bound every complex a little too weakly.", "charges_and_bond_orders": "Charges, Wiberg's bond orders (both in intrinsic atomic orbitals) and frontier levels are ωB97M-V's in SMD. Atoms are numbered by their lines in that point's own structure, and angles are in degrees.", "free_energies": "A free energy adds to each method's energy the zero-point and thermal terms of a rigid rotor and harmonic oscillator, with Grimme's free-rotor entropy for soft modes, at 1 mol/L. Each state is the lowest arrangement that was found for it, with no symmetry number or entropy of conformers, so values are for one bond. Changes of conformer and of hydrogen bonds, the moves of protons away from an intermediate's centre or within the reactants' and products' complexes, and a metal's uptake of water are all taken to be fast.", "barriers_and_rates": "The barrier is the largest rise in free energy along the path, from the separate reactants, their complex, or any intermediate that is reached before that rise's top. B3LYP-D4, with estimated thermal terms, judges which minima off the path are so reached. But where such a minimum seemed deep enough to raise the barrier, and its way in lay within about 30 kJ/mol of that top, ωB97M-V at 25 °C settles it for all methods. Every method's barrier is along the path that is lowest by ωB97M-V, which needn't be its own lowest. Rates are Eyring's, with no tunnelling or recrossing. The continuum is that of pure water at 25 °C at every temperature, which is a rough stand-in for a hot or concentrated bath, and its own entropy is counted in the energy. Bringing molecules together costs a gas's entropy here, so a barrier from the separate reactants probably grows too fast with temperature, by roughly 15 kJ/mol in 100 K, and these rates give no reliable activation energy."}, "known_errors": "These calculations missed their check against measurements, in every method. On 31 measured rates of molecules in water, ωB97M-V's barriers are 13 kJ/mol (17%) off on average, which is over a hundredfold in rate. It orders 49 of 53 clearly different pairs of molecules' rates rightly, but its differences are about as far off as the measured ones are large. Against 19 etch rates of Si, Ge and their compounds, each taken as one site's barrier, it's 27 kJ/mol (30%) off, and orders only 16 of 21 clear pairs rightly, so it doesn't predict selectivities. Its 22 activation energies are 30 kJ/mol (51%) too low on average. No molecule tested an oxidation, fluoride's attack on Si, or any bond of Si or Ge but Si–O, and nothing tested HfO₂, ZrO₂, a low-k film or any III–V compound but AlN. For Si–N bonds, ωB97M-V's barriers are 38 kJ/mol (40%) too low on average against six etch rates of silicon nitride, and they wrongly make it faster than silica in dilute HF. Water's own path also runs in such a bath, so a barrier above water's doesn't mean that this etchant slows the step. In our own tests, three new searches in place of the one, with an earlier and less thorough way of following them up, moved 102 barriers by 4 kJ/mol (6%) on average, 13 of them by over 10, and by at most 26. Converging and vibrating the structures again in a triple-zeta basis on every atom moved 21 smaller cases' barriers by 1.2 kJ/mol (1.4%) on average, and by at most 4. The forces leave out the grid's response. Adding it, on a finer grid, moved 34 structures' free energies by 0.3 kJ/mol on average (0.4% of a typical barrier), and by at most 3.", "separate_reactants": {"about": "The zero of every level is the cluster alone at 1 mol/L, and the etchant together with its waters at 1 mol/L, each in the continuum.", "cluster": {"centre": "Si3", "centre's_charge": 1.75, "centre's_neighbours": [{"atoms": "Si3–N2", "group": "NH(B), which leaves", "length_ang": 1.76, "bond_order": 0.67, "charge": -0.95, "hydrogen_bonds_accepted": 0}, {"atoms": "Si3–N4", "group": "NH₂", "length_ang": 1.72, "bond_order": 0.81, "charge": -1.06, "hydrogen_bonds_accepted": 0, "angle_from_the_leaving_atom": 102}, {"atoms": "Si3–N5", "group": "NH₂", "length_ang": 1.714, "bond_order": 0.81, "charge": -1.05, "hydrogen_bonds_accepted": 0, "angle_from_the_leaving_atom": 105}, {"atoms": "Si3–N6", "group": "NH₂", "length_ang": 1.712, "bond_order": 0.83, "charge": -1.05, "hydrogen_bonds_accepted": 0, "angle_from_the_leaving_atom": 119}], "highest_filled_eV": -9.312, "lowest_empty_eV": 0.822}, "etchant_with_its_waters": {"molecules": "H₃O⁺ + 3 H₂O", "highest_filled_eV": -12.24, "imaginary_modes_counted_as_real_per_cm": ["30i"]}}, "mechanism": "associative: the centre takes a new group, and the bond breaks afterwards", "lowest_path_found": [{"point": "the reactants' complex", "molecules": "BSiH₁₀N₄⁺ + 4 H₂O", "free_energy_at_25_C_kJ_per_mol": {"ωB97M-V": -17.8, "PBE0-D3(BJ)": -25.4, "r²SCAN-D4": -21.6, "LC-ωPBE-D3(BJ)": -20.4, "CCSD(T)": -17.4, "ωB97M-V in C-PCM": -22.6}, "energy_without_thermal_terms_by_ωB97M-V_kJ_per_mol": -86.5, "centre": "Si3", "centre's_charge": 1.8, "centre's_neighbours": [{"atoms": "Si3–N2", "group": "NH(B), which leaves", "length_ang": 1.729, "bond_order": 0.73, "charge": -0.96, "hydrogen_bonds_accepted": 0}, {"atoms": "Si3–N4", "group": "NH₃", "length_ang": 1.825, "bond_order": 0.57, "charge": -0.81, "hydrogen_bonds_accepted": 0, "angle_from_the_leaving_atom": 104}, {"atoms": "Si3–N5", "group": "NH₂", "length_ang": 1.714, "bond_order": 0.82, "charge": -1.01, "hydrogen_bonds_accepted": 1, "angle_from_the_leaving_atom": 120}, {"atoms": "Si3–N6", "group": "NH₂", "length_ang": 1.68, "bond_order": 0.92, "charge": -1.04, "hydrogen_bonds_accepted": 0, "angle_from_the_leaving_atom": 109}]}, {"point": "saddle 1", "what": "Between the two ends of its descents, Si3–O10 forms.", "unstable_mode_per_cm": "51i", "that_mode_mostly_changes": ["Si3–O10"], "free_energy_at_25_C_kJ_per_mol": {"ωB97M-V": -1.2, "PBE0-D3(BJ)": -0.4, "r²SCAN-D4": -2.0, "LC-ωPBE-D3(BJ)": 0.1, "CCSD(T)": 2.9, "ωB97M-V in C-PCM": -1.6}, "energy_without_thermal_terms_by_ωB97M-V_kJ_per_mol": -76.5, "centre": "Si3", "centre's_charge": 1.77, "centre's_neighbours": [{"atoms": "Si3–N2", "group": "NH(B), which leaves", "length_ang": 1.731, "bond_order": 0.72, "charge": -0.95, "hydrogen_bonds_accepted": 0}, {"atoms": "Si3–N4", "group": "NH₂", "length_ang": 1.69, "bond_order": 0.88, "charge": -1.03, "hydrogen_bonds_accepted": 0, "angle_from_the_leaving_atom": 114}, {"atoms": "Si3–N5", "group": "NH₂", "length_ang": 1.725, "bond_order": 0.8, "charge": -1.0, "hydrogen_bonds_accepted": 1, "angle_from_the_leaving_atom": 112}, {"atoms": "Si3–N6", "group": "NH₃", "length_ang": 1.858, "bond_order": 0.56, "charge": -0.78, "hydrogen_bonds_accepted": 0, "angle_from_the_leaving_atom": 101}, {"atoms": "Si3–O10", "group": "OH₂", "length_ang": 2.653, "bond_order": 0.11, "charge": -0.78, "hydrogen_bonds_accepted": 0, "angle_from_the_leaving_atom": 78}]}, {"point": "intermediate 1", "what": "an adduct", "molecules": "BSiH₁₂N₄O⁺ + 3 H₂O", "free_energy_at_25_C_kJ_per_mol": {"ωB97M-V": -27.1, "PBE0-D3(BJ)": -28.9, "r²SCAN-D4": -31.6, "LC-ωPBE-D3(BJ)": -30.5, "CCSD(T)": -25.3, "ωB97M-V in C-PCM": -28.4}, "energy_without_thermal_terms_by_ωB97M-V_kJ_per_mol": -102.3, "centre": "Si3", "centre's_charge": 1.73, "centre's_neighbours": [{"atoms": "Si3–N2", "group": "NH(B), which leaves", "length_ang": 1.766, "bond_order": 0.66, "charge": -0.94, "hydrogen_bonds_accepted": 0}, {"atoms": "Si3–N4", "group": "NH₂", "length_ang": 1.745, "bond_order": 0.76, "charge": -1.01, "hydrogen_bonds_accepted": 1, "angle_from_the_leaving_atom": 115}, {"atoms": "Si3–N5", "group": "NH₃", "length_ang": 1.973, "bond_order": 0.44, "charge": -0.76, "hydrogen_bonds_accepted": 0, "angle_from_the_leaving_atom": 92}, {"atoms": "Si3–N6", "group": "NH₂", "length_ang": 1.709, "bond_order": 0.85, "charge": -1.03, "hydrogen_bonds_accepted": 0, "angle_from_the_leaving_atom": 119}, {"atoms": "Si3–O8", "group": "OH₂", "length_ang": 1.895, "bond_order": 0.41, "charge": -0.71, "hydrogen_bonds_accepted": 0, "angle_from_the_leaving_atom": 88}], "imaginary_modes_counted_as_real_per_cm": ["24i"]}, {"point": "saddle 2", "what": "Between the two ends of its descents, H24 moves from O8 to O7, H26 moves from O7 to O10 and H27 moves from O10 to N4.", "unstable_mode_per_cm": "753i", "that_mode_mostly_changes": ["O10–H26", "O7–H26"], "free_energy_at_25_C_kJ_per_mol": {"ωB97M-V": -0.5, "PBE0-D3(BJ)": -10.7, "r²SCAN-D4": -18.5, "LC-ωPBE-D3(BJ)": -7.7, "CCSD(T)": 4.7, "ωB97M-V in C-PCM": -0.1}, "energy_without_thermal_terms_by_ωB97M-V_kJ_per_mol": -67.9, "centre": "Si3", "centre's_charge": 1.73, "centre's_neighbours": [{"atoms": "Si3–N2", "group": "NH(B), which leaves", "length_ang": 1.778, "bond_order": 0.65, "charge": -0.93, "hydrogen_bonds_accepted": 0}, {"atoms": "Si3–N4", "group": "NH₂", "length_ang": 1.78, "bond_order": 0.69, "charge": -0.97, "hydrogen_bonds_accepted": 1, "angle_from_the_leaving_atom": 114}, {"atoms": "Si3–N5", "group": "NH₃", "length_ang": 2.047, "bond_order": 0.39, "charge": -0.76, "hydrogen_bonds_accepted": 0, "angle_from_the_leaving_atom": 88}, {"atoms": "Si3–N6", "group": "NH₂", "length_ang": 1.717, "bond_order": 0.85, "charge": -1.03, "hydrogen_bonds_accepted": 0, "angle_from_the_leaving_atom": 122}, {"atoms": "Si3–O8", "group": "OH", "length_ang": 1.762, "bond_order": 0.56, "charge": -0.88, "hydrogen_bonds_accepted": 1, "angle_from_the_leaving_atom": 91}], "other_changing_bonds": [{"atoms": "N4–H27", "length_ang": 1.59, "bond_order": 0.21}, {"atoms": "O7–H24", "length_ang": 1.044, "bond_order": 0.63}, {"atoms": "O7–H26", "length_ang": 1.205, "bond_order": 0.43}, {"atoms": "O8–H24", "length_ang": 1.495, "bond_order": 0.21}, {"atoms": "O10–H26", "length_ang": 1.219, "bond_order": 0.41}, {"atoms": "O10–H27", "length_ang": 1.053, "bond_order": 0.62}], "other_imaginary_modes_counted_as_real_per_cm": ["35i"]}, {"point": "intermediate 2", "what": "an adduct", "molecules": "BSiH₁₂N₄O⁺ + 3 H₂O", "free_energy_at_25_C_kJ_per_mol": {"ωB97M-V": -78.6, "PBE0-D3(BJ)": -81.5, "r²SCAN-D4": -84.9, "LC-ωPBE-D3(BJ)": -81.5, "CCSD(T)": -80.7, "ωB97M-V in C-PCM": -81.5}, "energy_without_thermal_terms_by_ωB97M-V_kJ_per_mol": -168.3, "centre": "Si3", "centre's_charge": 1.76, "centre's_neighbours": [{"atoms": "Si3–N2", "group": "NH(B), which leaves", "length_ang": 1.763, "bond_order": 0.67, "charge": -0.95, "hydrogen_bonds_accepted": 0}, {"atoms": "Si3–N4", "group": "NH₃", "length_ang": 1.981, "bond_order": 0.45, "charge": -0.76, "hydrogen_bonds_accepted": 0, "angle_from_the_leaving_atom": 90}, {"atoms": "Si3–N5", "group": "NH₃", "length_ang": 1.969, "bond_order": 0.44, "charge": -0.76, "hydrogen_bonds_accepted": 0, "angle_from_the_leaving_atom": 92}, {"atoms": "Si3–N6", "group": "NH₂", "length_ang": 1.735, "bond_order": 0.78, "charge": -1.01, "hydrogen_bonds_accepted": 1, "angle_from_the_leaving_atom": 122}, {"atoms": "Si3–O8", "group": "OH", "length_ang": 1.651, "bond_order": 0.77, "charge": -0.93, "hydrogen_bonds_accepted": 0, "angle_from_the_leaving_atom": 116}]}, {"point": "saddle 3", "what": "Between the two ends of its descents, Si3–O8 forms, H14 moves from O9 to N4 and H25 moves from O8 to O9.", "unstable_mode_per_cm": "1031i", "that_mode_mostly_changes": ["N4–H14", "O9–H14"], "free_energy_at_25_C_kJ_per_mol": {"ωB97M-V": -15.2, "PBE0-D3(BJ)": -21.9, "r²SCAN-D4": -31.0, "LC-ωPBE-D3(BJ)": -24.4, "CCSD(T)": -10.4, "ωB97M-V in C-PCM": -16.7}, "energy_without_thermal_terms_by_ωB97M-V_kJ_per_mol": -93.7, "centre": "Si3", "centre's_charge": 1.72, "centre's_neighbours": [{"atoms": "Si3–N2", "group": "NH(B), which leaves", "length_ang": 1.811, "bond_order": 0.62, "charge": -0.92, "hydrogen_bonds_accepted": 0}, {"atoms": "Si3–N4", "group": "NH₂", "length_ang": 1.852, "bond_order": 0.59, "charge": -0.89, "hydrogen_bonds_accepted": 1, "angle_from_the_leaving_atom": 98}, {"atoms": "Si3–N5", "group": "NH₃", "length_ang": 1.966, "bond_order": 0.47, "charge": -0.75, "hydrogen_bonds_accepted": 0, "angle_from_the_leaving_atom": 93}, {"atoms": "Si3–N6", "group": "NH₃", "length_ang": 1.974, "bond_order": 0.46, "charge": -0.76, "hydrogen_bonds_accepted": 0, "angle_from_the_leaving_atom": 90}, {"atoms": "Si3–O7", "group": "OH", "length_ang": 1.721, "bond_order": 0.63, "charge": -0.94, "hydrogen_bonds_accepted": 0, "angle_from_the_leaving_atom": 98}, {"atoms": "Si3–O8", "group": "OH₂", "length_ang": 1.959, "bond_order": 0.38, "charge": -0.72, "hydrogen_bonds_accepted": 0, "angle_from_the_leaving_atom": 172}], "other_changing_bonds": [{"atoms": "N4–H14", "length_ang": 1.338, "bond_order": 0.4}, {"atoms": "O8–H25", "length_ang": 1.056, "bond_order": 0.6}, {"atoms": "O9–H14", "length_ang": 1.183, "bond_order": 0.46}, {"atoms": "O9–H25", "length_ang": 1.461, "bond_order": 0.24}]}, {"point": "intermediate 3", "what": "an adduct", "molecules": "BSiH₁₄N₄O₂⁺ + 2 H₂O", "free_energy_at_25_C_kJ_per_mol": {"ωB97M-V": -103.0, "PBE0-D3(BJ)": -102.5, "r²SCAN-D4": -108.7, "LC-ωPBE-D3(BJ)": -107.4, "CCSD(T)": -104.7, "ωB97M-V in C-PCM": -106.0}, "energy_without_thermal_terms_by_ωB97M-V_kJ_per_mol": -198.8, "centre": "Si3", "centre's_charge": 1.75, "centre's_neighbours": [{"atoms": "Si3–N2", "group": "NH(B), which leaves", "length_ang": 1.827, "bond_order": 0.6, "charge": -0.91, "hydrogen_bonds_accepted": 0}, {"atoms": "Si3–N4", "group": "NH₃", "length_ang": 1.98, "bond_order": 0.43, "charge": -0.75, "hydrogen_bonds_accepted": 0, "angle_from_the_leaving_atom": 91}, {"atoms": "Si3–N5", "group": "NH₃", "length_ang": 1.964, "bond_order": 0.46, "charge": -0.76, "hydrogen_bonds_accepted": 0, "angle_from_the_leaving_atom": 178}, {"atoms": "Si3–N6", "group": "NH₃", "length_ang": 1.974, "bond_order": 0.44, "charge": -0.75, "hydrogen_bonds_accepted": 0, "angle_from_the_leaving_atom": 91}, {"atoms": "Si3–O7", "group": "OH", "length_ang": 1.741, "bond_order": 0.59, "charge": -0.89, "hydrogen_bonds_accepted": 1, "angle_from_the_leaving_atom": 95}, {"atoms": "Si3–O8", "group": "OH", "length_ang": 1.733, "bond_order": 0.61, "charge": -0.95, "hydrogen_bonds_accepted": 0, "angle_from_the_leaving_atom": 95}]}, {"point": "saddle 4", "what": "Between the two ends of its descents, Si3–N2 breaks, H17 moves from N5 to O9, H24 moves from O9 to O10 and H27 moves from O10 to N2.", "unstable_mode_per_cm": "758i", "that_mode_mostly_changes": ["O10–H24", "O9–H24"], "free_energy_at_25_C_kJ_per_mol": {"ωB97M-V": 18.7, "PBE0-D3(BJ)": 11.3, "r²SCAN-D4": -1.2, "LC-ωPBE-D3(BJ)": 7.1, "CCSD(T)": 24.8, "ωB97M-V in C-PCM": 32.2}, "energy_without_thermal_terms_by_ωB97M-V_kJ_per_mol": -65.9, "centre": "Si3", "centre's_charge": 1.76, "centre's_neighbours": [{"atoms": "Si3–N2", "group": "NH₂(B), which leaves", "length_ang": 2.113, "bond_order": 0.36, "charge": -0.84, "hydrogen_bonds_accepted": 0}, {"atoms": "Si3–N4", "group": "NH₃", "length_ang": 1.97, "bond_order": 0.46, "charge": -0.75, "hydrogen_bonds_accepted": 0, "angle_from_the_leaving_atom": 90}, {"atoms": "Si3–N5", "group": "NH₃", "length_ang": 1.937, "bond_order": 0.5, "charge": -0.77, "hydrogen_bonds_accepted": 0, "angle_from_the_leaving_atom": 84}, {"atoms": "Si3–N6", "group": "NH₃", "length_ang": 1.935, "bond_order": 0.49, "charge": -0.76, "hydrogen_bonds_accepted": 0, "angle_from_the_leaving_atom": 85}, {"atoms": "Si3–O7", "group": "OH", "length_ang": 1.695, "bond_order": 0.66, "charge": -0.93, "hydrogen_bonds_accepted": 0, "angle_from_the_leaving_atom": 90}, {"atoms": "Si3–O8", "group": "OH", "length_ang": 1.7, "bond_order": 0.65, "charge": -0.94, "hydrogen_bonds_accepted": 0, "angle_from_the_leaving_atom": 176}], "other_changing_bonds": [{"atoms": "N2–H27", "length_ang": 1.084, "bond_order": 0.68}, {"atoms": "O9–H24", "length_ang": 1.167, "bond_order": 0.48}, {"atoms": "O10–H24", "length_ang": 1.263, "bond_order": 0.39}]}, {"point": "the products' complex", "molecules": "SiH₁₀N₃O₂⁺ + BH₄N + 2 H₂O", "free_energy_at_25_C_kJ_per_mol": {"ωB97M-V": -123.2, "PBE0-D3(BJ)": -122.8, "r²SCAN-D4": -129.5, "LC-ωPBE-D3(BJ)": -124.7, "CCSD(T)": -123.8, "ωB97M-V in C-PCM": -126.5}, "energy_without_thermal_terms_by_ωB97M-V_kJ_per_mol": -206.5, "centre": "Si3", "centre's_charge": 1.8, "centre's_neighbours": [{"atoms": "Si3–N2", "group": "NH₂(B), which leaves", "length_ang": 4.224, "bond_order": 0, "charge": -0.78, "hydrogen_bonds_accepted": 1}, {"atoms": "Si3–N4", "group": "NH₃", "length_ang": 1.966, "bond_order": 0.44, "charge": -0.76, "hydrogen_bonds_accepted": 0}, {"atoms": "Si3–N5", "group": "NH₂", "length_ang": 1.735, "bond_order": 0.77, "charge": -1.02, "hydrogen_bonds_accepted": 1}, {"atoms": "Si3–N6", "group": "NH₃", "length_ang": 1.948, "bond_order": 0.46, "charge": -0.77, "hydrogen_bonds_accepted": 0}, {"atoms": "Si3–O7", "group": "OH", "length_ang": 1.663, "bond_order": 0.72, "charge": -0.91, "hydrogen_bonds_accepted": 0}, {"atoms": "Si3–O8", "group": "OH", "length_ang": 1.666, "bond_order": 0.72, "charge": -0.91, "hydrogen_bonds_accepted": 0}]}], "another_path": {"mechanism": "associative: the centre takes a new group, and the bond breaks afterwards", "points": ["the reactants' complex", "saddle 1", "intermediate 1", {"point": "saddle 5", "what": "Between the two ends of its descents, H24 moves from O8 to O7.", "unstable_mode_per_cm": "450i", "that_mode_mostly_changes": ["O8–H24", "O7–H24"], "free_energy_at_25_C_kJ_per_mol": {"ωB97M-V": -13.5, "PBE0-D3(BJ)": -20.0, "r²SCAN-D4": -25.4, "LC-ωPBE-D3(BJ)": -18.4, "CCSD(T)": -10.0, "ωB97M-V in C-PCM": -13.5}, "energy_without_thermal_terms_by_ωB97M-V_kJ_per_mol": -87.4, "note": "By ωB97M-V, with the thermal terms, it lies under a neighbouring minimum, and so is no barrier from that side.", "centre": "Si3", "centre's_charge": 1.73, "centre's_neighbours": [{"atoms": "Si3–N2", "group": "NH(B), which leaves", "length_ang": 1.773, "bond_order": 0.65, "charge": -0.94, "hydrogen_bonds_accepted": 0}, {"atoms": "Si3–N4", "group": "NH₂", "length_ang": 1.755, "bond_order": 0.74, "charge": -1.0, "hydrogen_bonds_accepted": 1, "angle_from_the_leaving_atom": 115}, {"atoms": "Si3–N5", "group": "NH₃", "length_ang": 2.005, "bond_order": 0.42, "charge": -0.76, "hydrogen_bonds_accepted": 0, "angle_from_the_leaving_atom": 90}, {"atoms": "Si3–N6", "group": "NH₂", "length_ang": 1.715, "bond_order": 0.84, "charge": -1.03, "hydrogen_bonds_accepted": 0, "angle_from_the_leaving_atom": 119}, {"atoms": "Si3–O8", "group": "OH", "length_ang": 1.825, "bond_order": 0.48, "charge": -0.8, "hydrogen_bonds_accepted": 1, "angle_from_the_leaving_atom": 89}], "other_changing_bonds": [{"atoms": "O7–H24", "length_ang": 1.161, "bond_order": 0.47}, {"atoms": "O8–H24", "length_ang": 1.264, "bond_order": 0.37}]}, {"point": "intermediate 4", "what": "an adduct", "molecules": "BSiH₁₁N₄O + H₃O⁺ + 2 H₂O", "free_energy_at_25_C_kJ_per_mol": {"ωB97M-V": -8.2, "PBE0-D3(BJ)": -14.6, "r²SCAN-D4": -19.7, "LC-ωPBE-D3(BJ)": -12.1, "CCSD(T)": -5.3, "ωB97M-V in C-PCM": -7.4}, "energy_without_thermal_terms_by_ωB97M-V_kJ_per_mol": -87.3, "centre": "Si3", "centre's_charge": 1.73, "centre's_neighbours": [{"atoms": "Si3–N2", "group": "NH(B), which leaves", "length_ang": 1.777, "bond_order": 0.64, "charge": -0.93, "hydrogen_bonds_accepted": 0}, {"atoms": "Si3–N4", "group": "NH₂", "length_ang": 1.761, "bond_order": 0.73, "charge": -1.0, "hydrogen_bonds_accepted": 1, "angle_from_the_leaving_atom": 115}, {"atoms": "Si3–N5", "group": "NH₃", "length_ang": 2.026, "bond_order": 0.4, "charge": -0.76, "hydrogen_bonds_accepted": 0, "angle_from_the_leaving_atom": 89}, {"atoms": "Si3–N6", "group": "NH₂", "length_ang": 1.718, "bond_order": 0.84, "charge": -1.03, "hydrogen_bonds_accepted": 0, "angle_from_the_leaving_atom": 120}, {"atoms": "Si3–O8", "group": "OH", "length_ang": 1.793, "bond_order": 0.52, "charge": -0.85, "hydrogen_bonds_accepted": 1, "angle_from_the_leaving_atom": 89}], "imaginary_modes_counted_as_real_per_cm": ["61i"]}, {"point": "saddle 6", "what": "Between the two ends of its descents, Si3–N2 breaks and H20 moves from O7 to N2.", "unstable_mode_per_cm": "1055i", "that_mode_mostly_changes": ["N2–H20", "O7–H20"], "free_energy_at_25_C_kJ_per_mol": {"ωB97M-V": 27.5, "PBE0-D3(BJ)": 18.7, "r²SCAN-D4": 11.2, "LC-ωPBE-D3(BJ)": 22.5, "CCSD(T)": 29.9, "ωB97M-V in C-PCM": 30.3}, "energy_without_thermal_terms_by_ωB97M-V_kJ_per_mol": -49.7, "centre": "Si3", "centre's_charge": 1.73, "centre's_neighbours": [{"atoms": "Si3–N2", "group": "NH(B), which leaves", "length_ang": 1.934, "bond_order": 0.48, "charge": -0.91, "hydrogen_bonds_accepted": 1}, {"atoms": "Si3–N4", "group": "NH₃", "length_ang": 2.009, "bond_order": 0.41, "charge": -0.76, "hydrogen_bonds_accepted": 0, "angle_from_the_leaving_atom": 179}, {"atoms": "Si3–N5", "group": "NH₂", "length_ang": 1.722, "bond_order": 0.82, "charge": -1.03, "hydrogen_bonds_accepted": 0, "angle_from_the_leaving_atom": 92}, {"atoms": "Si3–N6", "group": "NH₂", "length_ang": 1.756, "bond_order": 0.73, "charge": -1.0, "hydrogen_bonds_accepted": 1, "angle_from_the_leaving_atom": 92}, {"atoms": "Si3–O9", "group": "OH", "length_ang": 1.674, "bond_order": 0.71, "charge": -0.93, "hydrogen_bonds_accepted": 0, "angle_from_the_leaving_atom": 94}], "other_changing_bonds": [{"atoms": "N2–H20", "length_ang": 1.323, "bond_order": 0.37}, {"atoms": "O7–H20", "length_ang": 1.21, "bond_order": 0.43}]}, "the products' complex"]}, "net_reaction": {"about": "That bond's reaction with the neutral reagent, between separate molecules in the continuum with no explicit water, each at 1 mol/L but for water, which is pure. Against eight measured equilibria, ωB97M-V's net reactions are 28 kJ/mol (109%) too favourable for the four in which HF replaces a borate's OH, and 6 (47%) off on average for the rest.", "smiles": "BN[Si](N)(N)N + O >> BN + N[Si](N)(N)O", "free_energy_at_25_C_kJ_per_mol": {"ωB97M-V": -57.4, "PBE0-D3(BJ)": -55.0, "r²SCAN-D4": -60.0, "LC-ωPBE-D3(BJ)": -55.7, "CCSD(T)": -55.4, "ωB97M-V in C-PCM": -61.0}, "energy_without_thermal_terms_by_ωB97M-V_kJ_per_mol": -46.2}, "other_saddles_or_held_points": {"about": "These are the structures' own B3LYP-D4 energies, with no thermal terms, above the reactants' complex. None is on the paths above.", "list": [{"between": ["the products' complex", "an adduct"], "is_a_saddle": true, "energy_kJ_per_mol": 28.8, "changing_bonds_ang": ["N–Si 2.30"]}, {"between": ["intermediate 3", "an adduct"], "is_a_saddle": true, "energy_kJ_per_mol": 32.2, "changing_bonds_ang": ["N–Si 2.08", "N–H 1.12", "O–H 1.49"]}, {"between": ["intermediate 2", "an adduct"], "is_a_saddle": true, "energy_kJ_per_mol": 57.2, "changing_bonds_ang": ["N–H 1.35", "O–H 1.19", "O–H 1.03", "O–H 1.54"]}, {"between": ["the products' complex", "intermediate 2"], "is_a_saddle": true, "energy_kJ_per_mol": 57.7, "changing_bonds_ang": ["N–Si 1.94", "N–H 1.32", "O–H 1.21", "O–H 1.03", "O–H 1.55"]}, {"between": ["intermediate 4", "an adduct"], "is_a_saddle": true, "energy_kJ_per_mol": 57.8, "changing_bonds_ang": ["N–H 1.31", "O–H 1.22"]}, {"between": ["intermediate 3", "an adduct"], "is_a_saddle": true, "energy_kJ_per_mol": 68.2, "changing_bonds_ang": ["Si–O 2.64", "O–H 1.05", "O–H 1.48"]}]}, "starts_in_the_search": 8343, "series": ["Si(NH₂)₃ bound to N, in which what changes is the group that leaves", "Si(NH₂)₃–NHBH₂ with each etchant"], "structures_ang": {"the separate cluster": ["B -1.792 -0.699 -1.398", "N -0.487 -0.235 -1.204", "Si 0.379 0.171 0.274", "N 2.017 0.175 -0.251", "N -0.221 -0.926 1.448", "N 0.152 1.717 0.974", "H -2.210 -0.870 -2.523", "H -2.507 -0.931 -0.450", "H 0.040 -0.042 -2.057", "H 2.358 -0.573 -0.852", "H 2.746 0.465 0.398", "H -0.386 -1.901 1.210", "H 0.069 -0.834 2.419", "H 0.546 2.546 0.536", "H -0.705 1.938 1.475"], "the reactants' complex": ["B 2.595 0.417 2.445", "N 1.922 -0.767 2.094", "Si 0.623 -0.984 0.973", "N -0.318 0.577 1.078", "N 0.940 -1.059 -0.710", "N -0.247 -2.350 1.422", "O -1.454 -0.727 -2.186", "O -2.900 0.104 -0.011", "O -0.953 1.900 -2.839", "O 0.770 2.375 -0.765", "H 2.225 1.472 1.989", "H 3.536 0.370 3.200", "H 2.291 -1.631 2.495", "H -1.302 0.433 0.744", "H 0.091 1.330 0.465", "H 1.400 -0.252 -1.136", "H 1.391 -1.911 -1.045", "H -0.329 -2.656 2.389", "H -0.613 -0.970 -1.717", "H -1.156 0.941 -2.721", "H -0.377 0.954 2.031", "H -0.953 -2.769 0.822", "H -2.535 -0.286 -0.840", "H -3.353 -0.627 0.436", "H -0.555 1.970 -3.720", "H -1.635 -1.440 -2.817", "H 0.168 2.273 -1.545", "H 0.729 3.314 -0.531"], "saddle 1": ["B -2.410 -0.262 -1.056", "N -1.075 -0.027 -0.695", "Si 0.025 -1.139 0.047", "N -0.048 -2.709 -0.574", "N 1.462 -0.347 0.581", "N -0.761 -1.381 1.713", "O 1.283 2.136 -2.073", "O -0.958 1.308 2.663", "O 0.842 2.365 0.729", "O 1.207 -0.639 -2.275", "H -3.061 0.624 -1.558", "H -2.902 -1.347 -0.852", "H -0.709 0.906 -0.882", "H 0.278 -2.907 -1.516", "H 0.055 -3.517 0.037", "H 1.805 -0.621 1.504", "H 2.247 -0.347 -0.069", "H -0.218 -1.973 2.355", "H -0.883 -0.446 2.172", "H 1.545 2.880 1.153", "H 0.588 2.590 -2.573", "H 1.103 2.352 -1.131", "H -0.413 1.818 2.023", "H -1.855 1.662 2.567", "H -1.694 -1.804 1.643", "H 1.161 1.419 0.735", "H 2.120 -0.944 -2.381", "H 1.264 0.347 -2.285"], "intermediate 1": ["B 1.824 2.012 -0.276", "N 1.340 0.950 0.489", "Si 0.622 -0.590 0.005", "N -0.557 -0.485 -1.276", "N 2.045 -0.908 -1.324", "N 1.070 -2.010 0.842", "O -2.015 1.956 1.052", "O -0.732 -0.306 1.300", "O -2.516 -2.218 1.644", "O -1.432 2.172 -1.600", "H 1.851 1.932 -1.484", "H 2.216 3.021 0.266", "H 1.320 1.110 1.497", "H -0.325 -0.871 -2.190", "H -1.510 -0.762 -1.041", "H 1.943 -1.807 -1.808", "H 2.973 -0.911 -0.889", "H 0.636 -2.303 1.712", "H 1.804 -2.645 0.545", "H -2.503 -2.581 2.544", "H -1.607 2.663 1.575", "H -0.697 2.768 -1.808", "H -1.408 -1.037 1.437", "H -1.233 0.573 1.240", "H -2.330 -2.978 1.069", "H -1.822 2.181 0.105", "H -1.028 1.261 -1.572", "H 2.073 -0.186 -2.051"], "saddle 2": ["B 1.892 2.009 -0.272", "N 1.355 0.977 0.495", "Si 0.568 -0.562 0.075", "N -0.572 -0.434 -1.286", "N 2.035 -0.859 -1.322", "N 1.071 -2.048 0.774", "O -1.920 1.924 1.022", "O -0.683 -0.271 1.282", "O -2.553 -2.318 1.545", "O -1.512 2.021 -1.356", "H 1.982 1.908 -1.475", "H 2.267 3.029 0.265", "H 1.266 1.187 1.490", "H -0.276 -0.785 -2.198", "H -1.482 -0.852 -1.084", "H 1.927 -1.745 -1.826", "H 2.961 -0.878 -0.886", "H 0.670 -2.390 1.642", "H 1.814 -2.647 0.430", "H -2.880 -2.444 2.450", "H -1.456 2.621 1.515", "H -0.826 2.670 -1.585", "H -1.331 -1.000 1.404", "H -1.419 1.029 1.212", "H -2.164 -3.174 1.307", "H -1.732 2.081 -0.158", "H -1.070 1.069 -1.433", "H 2.068 -0.118 -2.028"], "intermediate 2": ["B -0.072 -1.324 -3.390", "N -0.670 -0.674 -2.306", "Si 0.070 -0.014 -0.847", "N -1.249 -0.975 0.276", "N 1.414 0.979 -1.887", "N 1.348 -0.848 -0.022", "O 1.775 0.598 2.393", "O -0.491 1.456 -0.349", "O -0.781 -0.042 3.092", "O -2.261 1.773 1.703", "H -0.759 -1.793 -4.268", "H 1.133 -1.423 -3.448", "H -1.691 -0.665 -2.313", "H -1.118 -0.805 1.286", "H -1.204 -1.990 0.135", "H 2.017 0.388 -2.468", "H 0.961 1.643 -2.522", "H 1.149 -1.741 0.428", "H 2.269 -0.899 -0.455", "H 2.495 0.171 2.880", "H -2.196 2.674 2.055", "H 0.178 0.186 2.986", "H -1.167 1.548 0.367", "H 1.714 0.104 1.533", "H -0.889 -0.358 4.000", "H -2.215 -0.703 0.064", "H 2.029 1.531 -1.281", "H -1.789 1.202 2.357"], "saddle 3": ["B -0.978 -0.015 -2.504", "N -0.130 -0.670 -1.618", "Si 0.635 -0.135 -0.065", "N 1.083 1.592 -0.563", "N -1.059 0.580 0.630", "N 0.070 -1.828 0.777", "O 2.198 -0.807 -0.329", "O 1.283 0.270 1.739", "O 1.443 2.749 1.625", "O -2.858 -1.729 0.255", "H -1.343 1.120 -2.277", "H -1.365 -0.569 -3.511", "H 0.117 -1.623 -1.889", "H 1.303 2.344 0.522", "H 0.376 2.040 -1.149", "H -1.018 0.816 1.626", "H -1.832 -0.094 0.515", "H 0.238 -1.856 1.787", "H -0.929 -2.038 0.631", "H 2.421 -0.925 -1.263", "H 1.943 1.592 -1.115", "H 0.601 -2.606 0.375", "H 2.141 -0.152 1.907", "H -3.588 -2.000 0.832", "H 1.429 1.308 1.869", "H 2.343 3.101 1.693", "H -3.171 -1.899 -0.647", "H -1.354 1.433 0.147"], "intermediate 3": ["B 1.602 -2.721 0.100", "N 0.316 -2.259 -0.152", "Si -0.386 -0.586 -0.365", "N -0.377 -0.814 -2.332", "N -1.120 1.210 -0.670", "N -0.435 -0.305 1.589", "O 1.157 0.219 -0.431", "O -2.041 -1.100 -0.341", "O 1.792 2.448 0.959", "O -0.755 2.704 1.897", "H 1.827 -3.909 0.194", "H 2.533 -1.951 0.234", "H -0.373 -3.006 -0.249", "H 0.561 -0.678 -2.720", "H -0.665 -1.765 -2.576", "H -2.082 1.169 -1.016", "H -0.571 1.737 -1.355", "H 0.500 -0.411 1.992", "H -1.034 -0.998 2.045", "H 1.903 -0.386 -0.294", "H -1.003 -0.189 -2.850", "H -0.772 0.618 1.889", "H -2.212 -1.963 0.056", "H -1.115 3.602 1.866", "H 2.110 3.113 0.330", "H 1.586 1.645 0.410", "H 0.189 2.779 1.608", "H -1.137 1.797 0.181"], "saddle 4": ["B -0.300 2.409 -0.728", "N 0.554 1.284 -0.402", "Si -0.122 -0.654 -0.903", "N -1.707 0.117 -1.782", "N -1.121 -0.522 0.751", "N 1.445 -1.266 0.053", "O 0.751 -0.575 -2.354", "O -0.657 -2.242 -1.189", "O 0.716 -1.035 2.791", "O 1.065 1.298 2.248", "H -0.093 3.058 -1.719", "H -1.240 2.633 -0.010", "H 1.451 1.342 -0.893", "H -1.478 0.718 -2.581", "H -2.234 -0.670 -2.178", "H -1.464 0.420 0.970", "H -0.569 -0.819 1.594", "H 1.737 -2.151 -0.372", "H 1.309 -1.446 1.064", "H 1.992 1.546 2.379", "H -2.376 0.636 -1.202", "H 2.253 -0.640 -0.020", "H -0.924 -2.784 -0.435", "H 0.923 0.101 2.626", "H 0.415 -1.181 3.699", "H 0.869 0.279 -2.788", "H 0.759 1.264 0.662", "H -1.954 -1.120 0.720"], "the products' complex": ["B 0.415 3.494 -0.633", "N 1.368 2.627 -0.111", "Si -0.737 -0.970 -0.801", "N -1.794 0.619 -1.272", "N -1.309 -0.862 0.833", "N 0.321 -2.544 -0.359", "O 0.690 -0.223 -1.216", "O -1.569 -1.752 -2.014", "O 0.741 0.629 2.110", "O 2.250 -1.653 1.656", "H 0.702 4.226 -1.553", "H -0.702 3.493 -0.165", "H 2.331 2.608 -0.439", "H -2.802 0.448 -1.188", "H -1.586 1.443 -0.697", "H -1.271 -1.688 1.429", "H -2.172 -0.356 1.029", "H -0.234 -3.347 -0.044", "H 1.006 -2.327 0.392", "H 2.318 -2.182 2.465", "H -1.634 0.897 -2.246", "H 0.872 -2.869 -1.160", "H -1.377 -2.684 -2.188", "H 1.788 -0.825 1.930", "H 0.489 0.861 3.016", "H 0.751 0.746 -1.186", "H 1.197 2.018 0.693", "H -0.052 0.175 1.720"], "saddle 5": ["B 1.512 1.434 0.478", "N 0.960 0.177 0.718", "Si 0.459 -1.128 -0.372", "N -0.411 -0.604 -1.803", "N 2.169 -0.931 -1.400", "N 0.909 -2.743 -0.012", "O -2.328 0.766 0.944", "O -1.085 -1.284 0.589", "O -1.496 1.919 -1.273", "O -1.163 2.058 2.958", "H 1.841 1.765 -0.639", "H 1.662 2.212 1.397", "H 0.676 0.013 1.685", "H -1.347 -0.995 -1.910", "H 0.057 -0.650 -2.707", "H 2.275 0.000 -1.814", "H 2.249 -1.606 -2.167", "H 0.347 -3.348 0.579", "H 1.728 -3.217 -0.378", "H -2.108 1.309 0.123", "H -1.904 1.243 1.719", "H -0.244 2.239 2.697", "H -1.678 -2.008 0.338", "H -1.757 -0.233 0.793", "H -2.174 2.094 -1.944", "H -1.045 1.074 -1.565", "H -1.088 1.516 3.760", "H 2.985 -1.070 -0.797"], "intermediate 4": ["B 1.511 1.408 0.511", "N 0.959 0.149 0.734", "Si 0.442 -1.152 -0.361", "N -0.420 -0.608 -1.797", "N 2.163 -0.917 -1.404", "N 0.934 -2.768 -0.051", "O -2.314 0.804 0.948", "O -1.068 -1.323 0.591", "O -1.501 1.882 -1.243", "O -1.155 2.112 2.896", "H 1.849 1.754 -0.599", "H 1.652 2.178 1.438", "H 0.662 -0.020 1.695", "H -1.350 -1.011 -1.914", "H 0.055 -0.647 -2.699", "H 2.260 0.022 -1.799", "H 2.243 -1.575 -2.186", "H 0.384 -3.398 0.526", "H 1.755 -3.220 -0.440", "H -2.081 1.326 0.097", "H -1.872 1.290 1.720", "H -0.211 2.216 2.686", "H -1.650 -2.053 0.332", "H -1.818 -0.133 0.829", "H -2.188 2.063 -1.903", "H -1.049 1.036 -1.548", "H -1.173 1.650 3.749", "H 2.982 -1.064 -0.808"], "saddle 6": ["B 0.363 2.616 -0.515", "N 0.291 1.207 -0.761", "Si -1.084 0.076 -0.008", "N -2.493 -1.135 0.757", "N -2.330 0.924 -0.841", "N -0.587 0.451 1.635", "O 2.481 0.186 -0.017", "O 1.737 -0.900 2.257", "O -0.440 -1.330 -0.648", "O 2.108 -1.640 -1.946", "H 0.626 3.384 -1.410", "H 0.197 3.034 0.606", "H 0.381 1.007 -1.762", "H -2.085 -1.832 1.386", "H -3.219 -0.644 1.289", "H -2.134 1.631 -1.543", "H -3.294 0.605 -0.893", "H -0.163 1.370 1.766", "H -1.273 0.323 2.377", "H 1.438 0.721 -0.314", "H 2.318 -0.283 0.863", "H 2.553 -0.531 -0.702", "H 1.626 -1.862 2.197", "H 0.822 -0.512 2.106", "H -2.972 -1.661 0.020", "H 0.406 -1.320 -1.135", "H 2.266 -1.338 -2.855", "H 2.461 -2.544 -1.911"]}, "run_times": ["search by a learned potential (OrbMol-v2) plus a model of solvation (28 atoms): 602 s on 32 vCPUs (AMD EPYC).", "convergence of saddles, with the descents to their ends, by B3LYP-D4 in C-PCM water, in PySCF, 15 runs (28 atoms): 145 to 1,641 s each on 8 vCPUs (AMD EPYC, Intel Xeon).", "relaxation of the lowest candidates by B3LYP-D4 in C-PCM water, in PySCF, 6 runs (28 atoms): 167 to 503 s each on 8 vCPUs (AMD EPYC, Intel Xeon).", "vibrations by B3LYP-D4 in C-PCM water, in PySCF, 12 runs (28 atoms): 610 to 1,321 s each on 16 vCPUs (AMD EPYC, Intel Xeon).", "def2-TZVPD single points in PySCF, in four functionals in SMD water, and in ωB97M-V also in C-PCM and a vacuum, 19 runs (3 to 28 atoms): 18 to 1,034 s each on 4 vCPUs (AMD EPYC, Intel Xeon).", "search by a learned potential (OrbMol-v2) plus a model of solvation, 3 runs (12 to 15 atoms): 99 to 310 s each on 16 vCPUs (AMD EPYC).", "relaxation of the lowest candidates by B3LYP-D4 in C-PCM water, in PySCF, 5 runs (3 to 15 atoms): 17 to 173 s each on 4 vCPUs (AMD EPYC).", "vibrations by B3LYP-D4 in C-PCM water, in PySCF, 5 runs (3 to 15 atoms): 7 to 346 s each on 4 vCPUs (AMD EPYC, Intel Xeon).", "search by a learned potential (OrbMol-v2) plus a model of solvation, 2 runs (3 to 6 atoms): 10 to 15 s each on 4 vCPUs (AMD EPYC, Intel Xeon)."]}